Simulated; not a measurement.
{"formula": "Tl2NpF6", "space_group": "Cmcm", "property": "refractive index and optical absorption", "method": {"name": "r²SCAN by independent particles, moved to HSE06's gap, without excitons, local fields, phonons or spin–orbit coupling", "program": "dft", "known_error": "We have no test on magnets, and in our tests on 54 other crystals with direct gaps over 1.2 eV, it missed the refractive index measured below the gap by 3% on average."}, "notes": ["Spin–orbit coupling, which is left out, splits a partly filled f shell, and may change the gap and this spectrum markedly.", "The onsets share the error of HSE06's gap. We have no test on such magnets, and in our tests on four magnetic dioxides of actinides HSE06 missed the measured gap by 0.3 eV on average.", "The remaining notes are on the crystal's structure and ground state.", "A partly filled 5f shell has several states in r²SCAN, and a calculation can end in one that is up to 0.1 eV per atom above the lowest, with another gap and another ranking of the magnetic orders.", "The ground state's moments on neptunium are the spins alone, without the orbital moments that spin–orbit coupling brings. The real moments on neptunium, and their order, may be quite different, or they may vanish.", "r²SCAN puts the filled 5f levels of neptunium too high and the empty ones too low, so the real gap may be much wider than r²SCAN's, as it was by 1.5 to 2 eV in our tests of three dioxides.", "With spin–orbit coupling a gap in r²SCAN is usually too narrow, so it needn't be nearer the real one than the gap without.", "r²SCAN can choose the wrong magnetic order, or give one to a crystal that really has none."], "caution": "Some of these results are doubtful; see the notes after them.", "values": {"refractive_index_at_long_wavelengths": 1.74, "electronic_permittivity": 3.02, "refractive_index_at_589_nm": 1.76, "refractive_index_at_589_nm_by_polarisation": {"along a": 1.77, "along b": 1.77, "along c": 1.75}, "birefringence_at_long_wavelengths": 0.017, "birefringence_at_589_nm": 0.019, "abbe_number": 46, "onset_of_direct_absorption_at_1_per_μm_eV": 4.01, "onset_above_band_gap_eV": 0.23, "onset_of_direct_absorption_at_10_per_μm_eV": 5.63, "direct_absorption_at_589_nm_per_μm": 0, "efficiency_of_an_ideal_solar_cell_0.5_μm_thick_by_direct_absorption_percent": 0.0}, "structure": {"cell": {"a": 6.99, "b": 11.861, "c": 7.558}, "sites": [["Tl", "8f", 0, 0.1591, 0.0019], ["Np", "4c", 0, 0.4563, 0.25], ["F", "8f", 0, 0.3957, 0.5447], ["F", "8g", 0.1892, 0.301, 0.25], ["F", "8g", 0.2061, 0.0167, 0.25]], "relaxed_in": "r²SCAN", "starting_structure": "a calculated one from the Materials Project"}, "ground_state": {"method": "r²SCAN", "program": "dft", "energy_above_hull_meV_per_atom": 0, "magnetic_order": "antiferromagnetic"}, "notes_on_the_results": {"notes": ["Every transition is moved up by 2.21 eV, which makes the least direct gap 3.80 eV, as in HSE06. That is also its band gap, to within 0.02 eV.", "The transition across r²SCAN's least direct gap, at Γ, is forbidden or nearly so: its Kane energy 2|p|²/m is under 0.01 eV. No transition at that point up to 3.0 eV higher has a mean Kane energy of 1 eV.", "Some polarisation reaches 1 per μm at 3.99 eV, and each has done so by 4.11 eV. But they don't all reach it at once until 5.50 eV. By axis, it is first reached at 4.06 eV along a, 3.99 eV along b and 4.11 eV along c.", "Up to 11 eV, the mean ε₂, smoothed by 0.1 eV, has peaks of 0.70 at 5.7 eV and 4.7 at 9.0 eV.", "The shift exceeds the gap that it corrects, so the strength of the absorption near the edge is uncertain. Where that absorption is strong, the index is uncertain too, even at long wavelengths. In a magnet one shift for all transitions is crude, and those within an ion's own shell, which colour many such crystals, are missing. With Tl and Np, spin–orbit coupling could lower the edge by anything from almost nothing to about 1.2 eV, and no value from this spectrum is corrected for that. If p, d or f levels of Tl and Np form a band edge, spin–orbit coupling mixes them, which can brighten a weak or forbidden transition, though not one that parity forbids, and can shrink the spread between polarisations. r²SCAN misplaces the f levels of Np, so the transitions from or to them are unreliable."]}, "run_times": {"this_property": ["HSE06 single point with band energies, 2 runs (18 atoms, 3×3×3 k-mesh, bands at 5 k-points, spin-polarised): 2.9 to 3.9 min each on 16 vCPUs.", "PBEsol+U single point, 2 runs (18 atoms, 12 k-points, spin-polarised): 10 to 40 s each on 4 vCPUs.", "PBEsol+U search for the lowest filling of the orbitals (18 atoms, 12 k-points, spin-polarised, light settings): 39 s on 4 vCPUs (AMD EPYC 9R45).", "r²SCAN single point with independent-particle optics, 2 runs (18 atoms, 128 k-points, spin-polarised): 62 s (1 k-point for the optics, 52 empty bands) and 12 min (87 empty bands, k·p interpolation between the k-points) on 16 vCPUs (Intel Xeon).", "Together these used 5.4 vCPU-hours."]}}